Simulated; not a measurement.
{"formula": "La3Pt4Ga2", "space_group": "C2/m", "property": "electric field gradients and quadrupole couplings", "method": {"name": "r²SCAN", "program": "dft", "known_error": "These runs use's own PAW data, which differ from the ground state's."}, "notes": ["The gradients are for atoms at rest. Vzz is the tensor's principal value of largest size. A coupling is the size of eQVzz/h, for the isotope's tabulated quadrupole moment Q (Stone, IAEA, INDC(NDS)-0833, 2021). A site's number counts its element's sites in the structure's order.", "Spin–orbit coupling is left out, which can move the gradients at and beside Pt. In our tests it moved some heavy elements' by next to nothing, and Bi's in Bi₂Se₃ by over half."], "caution": "Some of these results are doubtful; see the notes after them.", "structure": {"cell": {"a": 11.215, "b": 4.348, "c": 8.933, "beta": 113.69}, "sites": [["La", "2a", 0, 0, 0], ["La", "4i", 0.3644, 0, 0.3052], ["Pt", "4i", 0.0926, 0, 0.416], ["Pt", "4i", 0.2894, 0, 0.9253], ["Ga", "4i", 0.3352, 0, 0.6653]], "relaxed_in": "r²SCAN", "starting_structure": "a calculated one from the Alexandria database"}, "values": {"sites": {"La1": {"Vzz_1e21_V_per_m2": -3.97, "asymmetry": 0.06, "isotope": "139La", "quadrupole_coupling_size_MHz": 19.8, "highest_NQR_line_MHz": 4.24}, "La2": {"Vzz_1e21_V_per_m2": -3.25, "asymmetry": 0.45, "isotope": "139La", "quadrupole_coupling_size_MHz": 16.2, "highest_NQR_line_MHz": 3.4}, "Pt1": {"Vzz_1e21_V_per_m2": 17.1, "asymmetry": 0.1, "Vzz_axis": "towards a neighbouring Ga"}, "Pt2": {"Vzz_1e21_V_per_m2": 35.4, "asymmetry": 0.78, "Vzz_axis": "at 80° to its shortest bond (to Ga)"}, "Ga": {"Vzz_1e21_V_per_m2": 7.32, "asymmetry": 0.29, "isotope": "69Ga", "quadrupole_coupling_size_MHz": 30.3, "highest_NQR_line_MHz": 15.4}}}, "ground_state": {"method": "r²SCAN", "program": "dft", "energy_above_hull_meV_per_atom": 18, "magnetic_order": "none"}, "notes_on_the_results": {"notes": ["By Löwdin's projections in the DFT code, Pt1's d orbitals hold 9.01 electrons, and dxy + dx²−y² − (dxz + dyz)/2 − dz² is −0.02, with z along the axis of Vzz; Pt2's d orbitals hold 9.03 electrons, and dxy + dx²−y² − (dxz + dyz)/2 − dz² is −0.03, with z along the axis of Vzz. These counts move charge from anions to cations, so they compare only between sites with like neighbours, and to about 0.03 electron. A positive imbalance makes Vzz more positive, but uneven p orbitals, which aren't counted, often outweigh it.", "The gradient at Pt1 and Pt2 is what is left of large parts that cancel.", "At La1, La2 and Ga, a coarser mesh of k-points may change the gradient by up to a quarter, or by 0.04 × 10²¹ V/m² where it is small.", "We haven't compared a gradient at Pt1 and Pt2 with measurement, so the known error doesn't cover it.", "The remaining notes are on the crystal's structure and ground state.", "Learned potentials relaxed some other structures of this formula and put them higher, and DFT didn't calculate them, so one may still be lower."]}, "run_times": {"this_property": ["r²SCAN single point with electric field gradients (9 atoms, 1,920 k-points): 80 s on 16 vCPUs (Intel Xeon).", "r²SCAN single point with electric field gradients on a coarser k-mesh as a check (9 atoms, 960 k-points): 2.7 min on 4 vCPUs (Intel Xeon).", "r²SCAN single point (9 atoms, 480 k-points): 18 s on 16 vCPUs (AMD EPYC).", "Together these used 37 vCPU-minutes."]}}